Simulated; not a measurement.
{"step": "SiFCH3* → CH3* + SiF*", "face": "C49-TiSi₂(021)", "about": "Part of a network of reactions for the thermal atomic layer deposition of TiSi2 on itself. The slab was cut from the crystal at rev-vdW-DF2's lattice (a = 3.537, b = 13.585, c = 3.572 Å), and is 8.6 Å thick, with its lowest 56% of atoms held and Si outermost. In rev-vdW-DF2 it had the lowest surface energy, by only 0.1%, of 34 endings of 9 low-index faces that aren't polar, each in its smallest cell, at chemical potentials midway between those of the film's equilibria with its two neighbouring solids. In rev-vdW-DF2's tests of this slab with Cl, CO and an adatom, a finer k-mesh than the energies' moved an energy of adsorption by up to 0.010 eV (0.7%), a wider cell (where the site was the same) by 0.01 eV (0.8%), and more held layers by 0.04 eV (3.3%), where the percentages are of those energies' mean size. By rev-vdW-DF2's static energies this ending would take up more Si even at the film's Si-poor limit, so a lone fragment here binds to a face that would probably be partly covered. The solid TiSi2 of a cycle's reactions is the usual form, against which this one's static energy is -0.015 eV an atom in rev-vdW-DF2. The film is taken to be this form of the crystal, though it may grow in another, or be amorphous.", "method": "Plane-wave PAW DFT in our DFT code. rev-vdW-DF2 made the structures and vibrations, from starts that learned potentials proposed, and r²SCAN+rVV10, optB88-vdW and RPBE are single points on those structures. optB88-vdW is close kin to rev-vdW-DF2, so their agreement shows little, and RPBE has no dispersion, so it binds large fragments too weakly. A star marks what is adsorbed. Each fragment is alone in its cell on a clean face, where a film that grows is crowded and rough. Energies are electronic, with no zero-point energy unless they say so. The slab is Ti30Si60, with its lowest 50 atoms held, in a cell of 1.36 nm² by 25 Å, with a dipole correction. Its k-mesh is 2×2 shifted for structures and 3×3 for energies, which are extrapolated from a Gaussian smearing of 0.2 eV. Each energy had a search for lower electronic states. rev-vdW-DF2's also tested for a magnet, and the other methods have spin only where it found one. Wavenumbers are with the slab held still, so by the reduced mass the stretch of a bond to one of its atoms is too low, by up to about half where that atom is much the lighter. Reactants and products are each at their lowest found, and apart, from runs that aren't among those timed here. Atoms count as bonded within 1.22 times the sum of their covalent radii plus 0.1 Å, and hollows of different stacking aren't told apart.", "search": "The learned potential PET-MAD began 18 scans and 40 guesses with the bonds half made, and refined the lowest, which it also tried at 24 other places. Another learned potential climbed from 32 copies of the lowest tops. DFT tried 2 of the lowest paths, and a lower one may exist. Moves between sites and conformers are taken to be faster than the step. One calculator jumped between all these structures, which is the likely cause of any warning on its trajectory's energy.", "known_errors": ["Against 15 barriers of small molecules on Ru, Rh, Ir and NiAl, derived from measurements (three are those of functionals that match molecular beams, one of them RPBE), the mean absolute error was 0.41 eV (46% of the mean size) in rev-vdW-DF2, 0.50 (55%) in r²SCAN+rVV10, 0.35 (39%) in optB88-vdW and 0.16 (18%) in RPBE. On average rev-vdW-DF2 put the 7 from the gas 0.56 eV (77%) too low, the 5 splittings on the surface 0.29 eV (31%) too low and the 3 recombinations 0.28 eV (22%) too high. In rev-vdW-DF2, 29 differences between them of over 0.2 eV (0.87 on average) were 58% off, and 86% had the right sign. So rev-vdW-DF2 missed our pass mark (0.2 eV and 25%, with differences under 50% off and 85% right in sign). RPBE met it. Trends between faces are barely tested. No measured case had a halogen, a precursor or a large ligand, or was on Mo or a silicide.", "A random 162 steps were searched again on PET-MAD alone, about three times as hard and from another seed. In rev-vdW-DF2 its top was over 0.1 eV lower (about 14% of a typical barrier) in 24, and that much higher in 11. Only 10 of the lower ones were converged saddles that lead to the products, and those were at most 0.5 eV lower.", "As a test of the program alone, VASP made r²SCAN+rVV10 single points on the same structures for 1099 steps of smaller fragments without spin. Its barriers differed from our DFT code's by a mean 0.004 eV (0.6% of their mean size), and by at most 0.03."], "outcome": "The top is a saddle that was converged on DFT's forces, with a negative curvature along its mode. DFT relaxations from its two sides gave the structures before and after it. Those could stop at 0.05 eV/Å, so either may be a shelf and no true minimum.", "top_above_the_reactants_eV": {"rev-vdW-DF2": 1.17, "r²SCAN+rVV10": 1.23, "optB88-vdW": 1.23, "RPBE": 1.31, "range": "0.14 eV, 11% of their mean size (0.06 eV without RPBE)"}, "reaction_energy_eV": {"rev-vdW-DF2": -0.43, "r²SCAN+rVV10": -0.45, "optB88-vdW": -0.3, "RPBE": -0.23, "range": "0.22 eV, 62% of their mean size (0.15 eV without RPBE)", "signs": "agree"}, "rates": {"about": "By transition-state theory, at kT/h over the highest in free energy of the top and the two sides, with no tunnelling, diffusion or count of equivalent paths. Where two fragments meet, a constant is per site, and is to be multiplied by both coverages. The adsorbate's atoms vibrate harmonically on a rigid slab, with imaginary modes and those under 50 cm⁻¹ raised to that, which understates the entropy of what is loosely bound.", "°C": [200, 300, 400], "forward": {"rev-vdW-DF2_zero_point_change_to_the_top_eV": -0.04, "rev-vdW-DF2_prefactor_over_the_top_at_300_°C_per_s": "1.3e+12", "log10_rate_constant_per_s": {"rev-vdW-DF2": [0.1, 2.2, 3.7], "r²SCAN+rVV10": [-0.6, 1.6, 3.2], "optB88-vdW": [-0.6, 1.6, 3.2], "RPBE": [-1.5, 0.9, 2.6], "range": [1.6, 1.3, 1.1], "range_without_RPBE": [0.7, 0.6, 0.5]}}, "backward": {"rev-vdW-DF2_zero_point_change_to_the_top_eV": -0.01, "rev-vdW-DF2_prefactor_over_the_top_at_300_°C_per_s": "4.0e+12", "log10_rate_constant_per_s": {"rev-vdW-DF2": [-4.2, -1.3, 0.8], "r²SCAN+rVV10": [-5.2, -2.1, 0.1], "optB88-vdW": [-3.6, -0.7, 1.3], "RPBE": [-3.6, -0.8, 1.2], "range": [1.6, 1.4, 1.2], "range_without_RPBE": [1.6, 1.4, 1.2]}}}, "in_rev-vdW-DF2": {"apart": {"SiFCH3*": "Si to 2 Si", "CH3*": "C to 1 Si; H to 1 Ti", "SiF*": "Si to 4 Si and 2 Ti"}, "along_the_path": {"before": {"eV_against_the_top_on_the_structures_mesh": -1.07, "parting_C1–Si5_Å": 1.88, "bonded": "Si to 2 Si and 1 Ti"}, "top": {"eV_against_the_top_on_the_structures_mesh": 0.0, "parting_C1–Si5_Å": 2.17, "bonded": "C to 1 Si; Si to 2 Si and 1 Ti"}, "after": {"eV_against_the_top_on_the_structures_mesh": -0.96, "parting_C1–Si5_Å": 3.98, "bonded": "C to 1 Si; H to 1 Ti; Si to 2 Si and 1 Ti"}}, "at_the_top": {"bonds_to_the_slab_Å": {"C1–Si(s)": [2.17], "Si5–Si(s)": [2.33, 2.44], "Si5–Ti(s)": [2.5]}, "own_bonds_Å": {"C1–H2": 1.1, "C1–H3": 1.11, "C1–H4": 1.11, "C1–Si5": 2.17, "Si5–F6": 1.62}, "bader_charge_e": -0.45, "bader_charges_e": {"C1": -0.74, "H2": 0.06, "H3": 0.07, "H4": 0.07, "Si5": 0.96, "F6": -0.86}, "work_function_eV": {"clean": 4.95, "with_it": 4.76}, "d_band_centre_of_the_bonded_atoms_when_clean_eV": 1.01, "largest_move_of_a_slab_atom_Å": 0.23, "wavenumbers_cm-1": "235i 91 109 147 203 228 276 301 386 591 706 809 1196 1361 1367 2892 2926 3033", "structure_Å": "C1 0.00 0.00 1.74; H2 -0.10 0.98 2.23; H3 1.07 -0.19 1.52; H4 -0.23 -0.81 2.45; Si5 -2.02 -0.40 1.05; F6 -2.61 0.02 2.50; Si(s) -0.15 0.15 -0.42; Ti(s) -2.70 0.00 -1.32; Si(s) -2.36 -2.54 0.19"}}, "run_times": ["a search for a fragment's poses with the learned potential PET-MAD (96 atoms): 1,220 s on 16 vCPUs (Intel Xeon).", "a search for a step's saddles with the learned potential PET-MAD (96 atoms): 995 s on 16 vCPUs (AMD EPYC).", "rev-vdW-DF2 search for a saddle and its ends in our DFT code, with the learned potential PET-MAD choosing the steps (96 atoms): 1,230 s on 16 vCPUs (Intel Xeon).", "rev-vdW-DF2 relaxation of a slab in our DFT code (90 atoms): 52 s on 16 vCPUs (Intel Xeon).", "rev-vdW-DF2 single point on a slab in our DFT code, with a search for lower electronic states, 3 runs (90 to 96 atoms): 31 to 999 s each on 16 vCPUs (AMD EPYC, Intel Xeon).", "r²SCAN+rVV10 single point on a slab in our DFT code, with a search for lower electronic states, 2 runs (90 to 96 atoms): 119 to 185 s each on 16 vCPUs (AMD EPYC).", "optB88-vdW single point on a slab in our DFT code, with a search for lower electronic states, 2 runs (90 to 96 atoms): 33 to 113 s each on 16 vCPUs (AMD EPYC).", "RPBE single point on a slab in our DFT code, with a search for lower electronic states, 2 runs (90 to 96 atoms): 44 to 88 s each on 16 vCPUs (AMD EPYC, Intel Xeon).", "searches for saddles and their ends with a learned potential, and not DFT (96 atoms): 8 s on one shared H100.", "rev-vdW-DF2 force constants of an adsorbate by finite differences in our DFT code (96 atoms): 622 s on 16 vCPUs (AMD EPYC)."]}